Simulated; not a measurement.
{"material": "amorphous Sn₅₅Ga₂₅Si₂₀ oxide", "family": "amorphous oxide semiconductors", "design": {"base": "Sn", "second": "Si", "second_percent": 20, "third": "Ga", "third_percent": 25, "fourth": null, "fourth_percent": 0}, "nominal_atomic_percent": {"Ga": 8.7, "O": 65.22, "Si": 6.96, "Sn": 19.13}, "method": "One cell of this glass, which learned potentials quenched from the melt and DFT then relaxed. One cell's values scatter about the glass's. Springs kept the hot anions from pairing. So fast a quench leaves more disorder than a real glass has, and the composition may really crystallise or unmix. VASP then calculated the cells in r²SCAN+rVV10 at one k-point, without spin. A cell counts as relaxed if no force is over 0.15 eV/Å. A learned potential proposes how the ions follow a strain or a field, and directions in which it slides are pinned. That can leave one cell's modulus a fifth too high. The moduli are Voigt's averages, an upper bound. Neighbours are counted within 1.32 times the cation's usual distance to its three nearest anions, and their means are over the cations. The mean bond length averages each kind of bond's median. The formation energy is from the elements' crystals and molecules, whose runs had their own cutoff and k-meshes, with no correction. The electrons' responses are plain r²SCAN's. ε∞ is from our DFT code, by perturbation theory on a 3×3×3 mesh, with the cells as VASP had relaxed them. The ions' part of κ is VASP's, with Born charges from a finite field at one k-point. The spectrum is VASP's, of independent electrons on a 3×3×3 mesh, with the empty bands raised by HSE06's shift. Tauc's line is fitted where α is 30,000 to 200,000 per cm, and no gap is given where it ends well below the cells' lowest transitions. The index is at 633 nm, from our DFT code's ε∞, with that spectrum's dispersion.", "check_against_measurements": {"summary": "Against measurements on dense films and bulk glasses of oxides and oxynitrides, this method's mean error, and its root-mean-square error in a change, were: density 1% low and 5% (45 cases); Young's modulus 18% low and 21% (29 cases); index 1% high and 3% (34 cases); dielectric constant κ 3% low and 37% (76 cases); Tauc gap 13% low and 23% (31 cases, and 1 with no value). Over amorphous materials of all sorts, they were 1% high and 2% for 50 bond lengths, and 1% high and 13% for 53 coordination numbers. No formation energy or thermal conductivity was compared. Those cases had ε∞ from VASP's finite field at one k-point, so the index and κ with our DFT code's ε∞ haven't been compared with measurements.", "properties": {"density": {"bar": "met", "least_change_taken_as_resolved": "12%"}, "Young's modulus": {"bar": "missed, with an error in a change of 21% (23% among films), against a bar of 11% and 64% for predicting no change", "least_change_taken_as_resolved": "26%"}, "refractive index": {"bar": "missed, with an error in a change of 4.1% among films, against a bar of 3.5% and 19% for predicting no change", "least_change_taken_as_resolved": "7%"}, "dielectric constant κ": {"bar": "missed, with an error in a change of 37% (45% among films), against a bar of 15% and 90% for predicting no change", "least_change_taken_as_resolved": "57%"}, "mean bond length": {"bar": "missed, with an error in a change of 2.7% among films, against a bar of 2% and 22% for predicting no change", "least_change_taken_as_resolved": "4%"}, "mean coordination number": {"bar": "missed, with an error in a change of 13% (15% among films), against a bar of 10% and 69% for predicting no change", "least_change_taken_as_resolved": "17%"}}}, "atoms_in_the_cell": {"Ga": 8, "O": 64, "Si": 7, "Sn": 19}, "density_g_per_cm3": 5.448, "youngs_modulus_gpa": 106.083, "mean_coordination": 5.118, "mean_bond_length_angstrom": 1.964, "formation_energy_ev_per_atom": -2.019, "static_dielectric_constant": 11.778, "refractive_index": 1.956, "tauc_gap_ev": 3.031, "bulk_modulus_gpa": 98.026, "shear_modulus_gpa": 40.194, "electronic_dielectric_constant": 3.694, "hse06_gap_between_levels_at_gamma_ev": 2.738, "failures": [], "structure_from_the_learned_potential": {"cubic_cell_side_angstrom": 10.741, "positions_angstrom": {"Ga": [[5.495, 7.977, 7.78], [5.708, 1.573, 3.635], [7.703, 0.152, 1.326], [2.149, 1.155, 0.677], [5.23, 1.022, 7.18], [10.274, 2.607, 0.289], [5.476, 4.808, 7.694], [3.19, 7.629, 5.327]], "O": [[1.669, 10.427, 4.753], [3.004, 4.513, 2.12], [4.488, 6.29, 8.184], [3.169, 3.595, 5.544], [3.519, 5.931, 4.394], [7.282, 0.431, 3.176], [4.955, 8.01, 5.966], [1.319, 7.692, 5.191], [10.077, 0.187, 3.363], [0.511, 4.952, 4.631], [7.163, 4.524, 1.4], [7.952, 3.044, 4.313], [1.308, 2.449, 3.987], [5.086, 1.184, 9.12], [8.951, 3.567, 10.03], [6.174, 2.327, 2.002], [4.876, 6.126, 1.245], [2.186, 5.152, 7.701], [4.118, 0.689, 3.843], [5.546, 9.354, 1.6], [9.593, 6.96, 2.945], [2.777, 2.141, 9.66], [7.101, 4.991, 8.548], [2.377, 6.888, 9.75], [6.869, 10.707, 10.369], [5.516, 5.086, 5.85], [5.017, 3.686, 3.701], [4.883, 3.583, 10.522], [2.587, 7.794, 7.276], [8.241, 9.051, 8.805], [1.186, 2.651, 1.108], [9.704, 8.756, 5.479], [9.941, 3.933, 1.952], [7.668, 7.027, 0.449], [5.477, 8.45, 9.489], [4.647, 3.228, 7.934], [2.932, 8.495, 1.117], [10.459, 6.736, 6.9], [7.098, 7.222, 7.12], [1.293, 2.223, 6.794], [8.581, 0.905, 8.71], [3.1, 9.925, 9.141], [0.071, 7.84, 0.617], [0.717, 8.782, 2.925], [7.342, 8.623, 4.062], [6.276, 6.44, 3.313], [1.885, 0.178, 2.3], [0.176, 2.141, 9.272], [6.044, 1.708, 5.543], [3.478, 0.75, 6.819], [0.688, 10.521, 7.222], [1.098, 10.736, 10.416], [8.42, 5.908, 5.388], [9.219, 6.286, 9.362], [7.741, 2.985, 7.003], [10.044, 4.234, 7.27], [3.938, 0.531, 0.89], [0.163, 8.523, 8.979], [8.432, 9.193, 1.331], [8.876, 1.6, 1.161], [1.268, 6.282, 2.33], [8.547, 0.829, 5.774], [6.4, 10.378, 7.622], [3.63, 8.258, 3.561]], "Si": [[0.172, 7.491, 2.185], [4.284, 4.561, 4.859], [4.321, 2.602, 9.405], [2.84, 6.499, 8.276], [7.525, 10.485, 8.82], [7.654, 2.16, 5.633], [0.816, 10.326, 3.388]], "Sn": [[5.067, 4.15, 1.682], [1.758, 8.752, 10.204], [3.727, 9.934, 2.474], [8.71, 5.896, 7.433], [3.265, 6.665, 2.235], [8.625, 10.124, 4.445], [9.298, 2.628, 8.223], [1.191, 4.148, 6.364], [9.196, 8.162, 10.225], [2.496, 1.453, 5.218], [0.568, 8.614, 6.94], [6.626, 6.979, 5.163], [6.897, 7.905, 2.101], [10.228, 6.766, 4.851], [1.124, 3.97, 2.751], [7.853, 5.193, 10.411], [4.856, 10.136, 10.222], [1.702, 0.85, 8.478], [8.156, 3.043, 2.375]]}}, "structure_relaxed_by_dft": {"cubic_cell_side_angstrom": 10.713, "positions_angstrom": {"Ga": [[5.499, 7.988, 7.768], [5.678, 1.603, 3.622], [7.684, 0.147, 1.328], [2.152, 1.161, 0.673], [5.209, 1.027, 7.167], [10.251, 2.605, 0.285], [5.454, 4.79, 7.674], [3.181, 7.604, 5.324]], "O": [[1.658, 10.387, 4.749], [3.019, 4.499, 2.102], [4.48, 6.278, 8.163], [3.162, 3.572, 5.533], [3.511, 5.909, 4.381], [7.25, 0.439, 3.177], [4.945, 7.998, 5.951], [1.312, 7.662, 5.167], [10.037, 0.196, 3.357], [0.519, 4.937, 4.616], [7.159, 4.531, 1.41], [7.923, 3.058, 4.306], [1.304, 2.437, 3.954], [5.083, 1.172, 9.11], [8.904, 3.538, 9.991], [6.162, 2.32, 1.966], [4.879, 6.133, 1.219], [2.185, 5.13, 7.693], [4.092, 0.703, 3.845], [5.539, 9.337, 1.606], [9.558, 6.927, 2.927], [2.779, 2.138, 9.637], [7.072, 4.989, 8.534], [2.369, 6.862, 9.746], [6.863, 10.668, 10.338], [5.51, 5.07, 5.83], [5.008, 3.659, 3.685], [4.895, 3.605, 10.466], [2.574, 7.779, 7.267], [8.212, 8.995, 8.77], [1.197, 2.666, 1.101], [9.665, 8.736, 5.469], [9.916, 3.94, 1.95], [7.64, 7.006, 0.434], [5.446, 8.406, 9.498], [4.646, 3.188, 7.885], [2.928, 8.483, 1.119], [10.429, 6.713, 6.887], [7.092, 7.211, 7.106], [1.263, 2.216, 6.768], [8.565, 0.878, 8.663], [3.101, 9.903, 9.125], [0.078, 7.797, 0.606], [0.701, 8.758, 2.915], [7.32, 8.598, 4.052], [6.24, 6.414, 3.304], [1.876, 0.177, 2.292], [0.183, 2.139, 9.241], [6.019, 1.71, 5.535], [3.448, 0.747, 6.816], [0.668, 10.501, 7.198], [1.088, 10.708, 10.391], [8.393, 5.883, 5.365], [9.219, 6.254, 9.347], [7.698, 2.992, 7.005], [10.012, 4.217, 7.243], [3.943, 0.548, 0.906], [0.157, 8.509, 8.947], [8.433, 9.163, 1.327], [8.866, 1.593, 1.165], [1.276, 6.26, 2.329], [8.529, 0.849, 5.773], [6.358, 10.313, 7.602], [3.63, 8.242, 3.561]], "Si": [[0.169, 7.462, 2.175], [4.278, 4.538, 4.847], [4.323, 2.595, 9.375], [2.836, 6.483, 8.268], [7.504, 10.434, 8.788], [7.622, 2.173, 5.627], [0.805, 10.302, 3.378]], "Sn": [[5.065, 4.154, 1.664], [1.755, 8.73, 10.174], [3.718, 9.918, 2.483], [8.684, 5.875, 7.416], [3.274, 6.663, 2.227], [8.591, 10.111, 4.446], [9.278, 2.605, 8.19], [1.185, 4.144, 6.352], [9.178, 8.136, 10.197], [2.48, 1.449, 5.204], [0.559, 8.594, 6.911], [6.604, 6.961, 5.151], [6.879, 7.872, 2.09], [10.193, 6.743, 4.835], [1.13, 3.974, 2.738], [7.832, 5.175, 10.378], [4.849, 10.104, 10.217], [1.699, 0.85, 8.448], [8.14, 3.037, 2.369]]}}, "run_times": ["r²SCAN response to a field in our DFT code, 4 runs (98 to 103 atoms): 27 to 31 s each on one H100."]}